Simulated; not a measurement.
{"step": "SiH3SiHSiH3* → SiH3SiH* + SiH3*", "face": "MnP-type RhSi(011)", "about": "Part of a network of reactions for the thermal atomic layer deposition of RhSi on itself. The slab was cut from the crystal at rev-vdW-DF2's lattice (a = 5.570, b = 3.107, c = 6.393 Å), and is 7.0 Å thick, with its lowest 50% of atoms held and Si outermost. In rev-vdW-DF2 it had the lowest surface energy of 38 endings of 9 low-index faces that aren't polar, each in its smallest cell, at chemical potentials midway between those of the film's equilibria with its two neighbouring solids. In rev-vdW-DF2's tests of this slab with Cl, CO and an adatom, a finer k-mesh than the energies' moved an energy of adsorption by up to 0.02 eV (1.2%), and more held layers by 0.05 eV (3.8%), where the percentages are of those energies' mean size. The film is taken to be this form of the crystal, though it may grow in another, or be amorphous.", "method": "Plane-wave PAW DFT in our DFT code. rev-vdW-DF2 made the structures and vibrations, from starts that learned potentials proposed, and r²SCAN+rVV10, optB88-vdW and RPBE are single points on those structures. optB88-vdW is close kin to rev-vdW-DF2, so their agreement shows little, and RPBE has no dispersion, so it binds large fragments too weakly. A star marks what is adsorbed. Each fragment is alone in its cell on a clean face, where a film that grows is crowded and rough. Energies are electronic, with no zero-point energy unless they say so. The slab is Rh48Si48, with its lowest 48 atoms held, in a cell of 1.58 nm² by 25 Å, with a dipole correction. Its k-mesh is 2×2 shifted for structures and 2×2 shifted for energies, which are extrapolated from a Gaussian smearing of 0.2 eV. Each energy had a search for lower electronic states. rev-vdW-DF2's also tested for a magnet, and the other methods have spin only where it found one. Wavenumbers are with the slab held still, so by the reduced mass the stretch of a bond to one of its atoms is too low, by up to about half where that atom is much the lighter. Reactants and products are each at their lowest found, and apart, from runs that aren't among those timed here. Atoms count as bonded within 1.22 times the sum of their covalent radii plus 0.1 Å, and hollows of different stacking aren't told apart.", "search": "The learned potential PET-MAD began 18 scans and 40 guesses with the bonds half made, and refined the lowest, which it also tried at 24 other places. Another learned potential climbed from 32 copies of the lowest tops. A saddle from a separate search was tried too. DFT tried 4 of the lowest paths, and a lower one may exist. Moves between sites and conformers are taken to be faster than the step. One calculator jumped between all these structures, which is the likely cause of any warning on its trajectory's energy.", "known_errors": ["Against 15 barriers of small molecules on Ru, Rh, Ir and NiAl, derived from measurements (three are those of functionals that match molecular beams, one of them RPBE), the mean absolute error was 0.41 eV (46% of the mean size) in rev-vdW-DF2, 0.50 (55%) in r²SCAN+rVV10, 0.35 (39%) in optB88-vdW and 0.16 (18%) in RPBE. On average rev-vdW-DF2 put the 7 from the gas 0.56 eV (77%) too low, the 5 splittings on the surface 0.29 eV (31%) too low and the 3 recombinations 0.28 eV (22%) too high. In rev-vdW-DF2, 29 differences between them of over 0.2 eV (0.87 on average) were 58% off, and 86% had the right sign. So rev-vdW-DF2 missed our pass mark (0.2 eV and 25%, with differences under 50% off and 85% right in sign). RPBE met it. Trends between faces are barely tested. No measured case had a halogen, a precursor or a large ligand, or was on Mo or a silicide.", "A random 162 steps were searched again on PET-MAD alone, about three times as hard and from another seed. In rev-vdW-DF2 its top was over 0.1 eV lower (about 14% of a typical barrier) in 24, and that much higher in 11. Only 10 of the lower ones were converged saddles that lead to the products, and those were at most 0.5 eV lower.", "As a test of the program alone, VASP made r²SCAN+rVV10 single points on the same structures for 1099 steps of smaller fragments without spin. Its barriers differed from our DFT code's by a mean 0.004 eV (0.6% of their mean size), and by at most 0.03."], "outcome": "The top is a saddle that was converged on DFT's forces, with a negative curvature along its mode. DFT relaxations from its two sides gave the structures before and after it. Those could stop at 0.05 eV/Å, so either may be a shelf and no true minimum.", "top_above_the_reactants_eV": {"r²SCAN+rVV10": 0.58, "optB88-vdW": 0.46, "RPBE": 0.4}, "rates": {"about": "By transition-state theory, at kT/h over the highest in free energy of the top and the two sides, with no tunnelling, diffusion or count of equivalent paths. Where two fragments meet, a constant is per site, and is to be multiplied by both coverages. The adsorbate's atoms vibrate harmonically on a rigid slab, with imaginary modes and those under 50 cm⁻¹ raised to that, which understates the entropy of what is loosely bound.", "°C": [200, 300, 400], "forward": {"rev-vdW-DF2_zero_point_change_to_the_top_eV": -0.02, "rev-vdW-DF2_prefactor_over_the_top_at_300_°C_per_s": "3.6e+13", "log10_rate_constant_per_s": {"rev-vdW-DF2": [8.3, 9.2, 9.9], "r²SCAN+rVV10": [7.6, 8.7, 9.4], "optB88-vdW": [8.8, 9.7, 10.3], "RPBE": [9.4, 10.2, 10.7], "range": [1.8, 1.5, 1.3], "range_without_RPBE": [1.2, 1.0, 0.9]}}, "backward": {"rev-vdW-DF2_zero_point_change_to_the_top_eV": 0.0, "rev-vdW-DF2_prefactor_over_the_top_at_300_°C_per_s": "2.2e+13", "log10_rate_constant_per_s": {"rev-vdW-DF2": [0.8, 3.0, 4.6], "r²SCAN+rVV10": [0.3, 2.6, 4.3], "optB88-vdW": [1.6, 3.7, 5.2], "RPBE": [3.2, 5.0, 6.3], "range": [2.9, 2.4, 2.0], "range_without_RPBE": [1.3, 1.1, 0.9]}}}, "in_rev-vdW-DF2": {"apart": {"SiH3SiHSiH3*": "Si to 1 Rh and 1 Si (×2); H to 1 Rh; Si to 2 Rh and 1 Si; H to 1 Si", "SiH3*": "Si to 2 Rh; H to 1 Rh", "SiH3SiH*": "Si to 2 Rh and 1 Si; Si to 1 Rh and 1 Si; H to 1 Rh"}, "along_the_path": {"before": {"eV_against_the_top_on_the_structures_mesh": -0.3, "parting_Si5–Si7_Å": 2.82, "bonded": "Si to 2 Rh and 1 Si; Si to 1 Rh and 1 Si; H to 1 Si"}, "top": {"eV_against_the_top_on_the_structures_mesh": 0.0, "parting_Si5–Si7_Å": 3.03, "bonded": "Si to 1 Si; Si to 3 Rh and 2 Si; Si to 1 Rh and 1 Si; H to 1 Si"}, "after": {"eV_against_the_top_on_the_structures_mesh": -0.53, "parting_Si5–Si7_Å": 2.99, "bonded": "Si to 1 Si; Si to 3 Rh and 2 Si; Si to 1 Rh and 1 Si; H to 1 Si"}}, "at_the_top": {"bonds_to_the_slab_Å": {"Si1–Si(s)": [2.68], "Si5–Rh(s)": [2.4, 2.54, 2.63], "Si5–Si(s)": [2.68, 2.83], "Si7–Rh(s)": [2.33], "Si7–Si(s)": [2.6], "H9–Si(s)": [1.7]}, "own_bonds_Å": {"Si1–H2": 1.5, "Si1–H3": 1.49, "Si1–H4": 1.5, "Si1–Si5": 2.56, "Si5–H6": 1.52, "Si7–H8": 1.5, "Si7–H9": 1.67, "Si7–H10": 1.49}, "bader_charge_e": 0.31, "bader_charges_e": {"Si1": 1.79, "Si5": 1.0, "Si7": 1.97}, "work_function_eV": {"clean": 4.84, "with_it": 4.66}, "d_band_centre_of_the_bonded_atoms_when_clean_eV": -2.07, "largest_move_of_a_slab_atom_Å": 0.34, "wavenumbers_cm-1": "138i 76 92 138 170 180 200 210 242 311 383 400 463 503 534 564 664 777 821 883 887 897 1280 1374 1968 2080 2110 2117 2149 2155", "structure_Å": "Si1 0.00 0.00 2.68; H2 -0.04 1.21 3.57; H3 -0.76 -1.13 3.30; H4 1.44 -0.43 2.63; Si5 -1.87 0.64 1.05; H6 -2.61 0.54 2.38; Si7 -1.17 3.46 1.91; H8 -2.13 3.39 3.06; H9 -1.24 5.12 1.80; H10 0.23 3.44 2.41; Si(s) 0.63 -0.27 0.10; Si(s) -1.10 0.81 -1.51; Rh(s) -3.44 0.46 -0.76; Rh(s) -1.76 2.82 -0.25; Rh(s) -1.41 -1.42 -0.51; Si(s) -1.54 5.32 0.13"}}, "run_times": ["a search for a fragment's poses with the learned potential PET-MAD (106 atoms): 403 s on 16 vCPUs (AMD EPYC).", "a search for a step's saddles with the learned potential PET-MAD (106 atoms): 1,950 s on 16 vCPUs (AMD EPYC).", "rev-vdW-DF2 search for a saddle and its ends in our DFT code, with the learned potential PET-MAD choosing the steps, 3 runs (106 atoms): 460 to 2,213 s each on 16 vCPUs (AMD EPYC).", "rev-vdW-DF2 relaxation of a slab in our DFT code (96 atoms): 34 s on 16 vCPUs (AMD EPYC).", "rev-vdW-DF2 single point on a slab in our DFT code, with a search for lower electronic states, 3 runs (96 to 106 atoms): 30 to 213 s each on 16 vCPUs (AMD EPYC).", "r²SCAN+rVV10 single point on a slab in our DFT code, with a search for lower electronic states, 2 runs (96 to 106 atoms): 138 to 186 s each on 16 vCPUs (AMD EPYC, Intel Xeon).", "optB88-vdW single point on a slab in our DFT code, with a search for lower electronic states, 2 runs (96 to 106 atoms): 26 to 31 s each on 16 vCPUs (AMD EPYC).", "RPBE single point on a slab in our DFT code, with a search for lower electronic states, 2 runs (96 to 106 atoms): 19 to 23 s each on 16 vCPUs (AMD EPYC).", "searches for saddles and their ends with a learned potential, and not DFT (106 atoms): 31 s on one shared H100.", "rev-vdW-DF2 force constants of an adsorbate by finite differences in our DFT code, 2 runs (106 atoms): 489 to 602 s each on 16 vCPUs (AMD EPYC)."]}